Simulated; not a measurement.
{"formula": "C12H6Li2O4", "space_group": "P2_1/c", "property": "Seebeck coefficient against doping and temperature", "of": {"carriers": "electrons"}, "method": {"name": "Boltzmann equation at a constant relaxation time, on r²SCAN's bands with spin–orbit coupling and without rVV10", "program": "The DFT code and BoltzTraP2 26.3.1", "known_error": "In our only tests with gaps over 1 eV in r²SCAN, on three oxides and TiCoSb, whose gaps reach 2.2 eV, it fell short of all 14 measured coefficients, typically by a third. Our checks add no k-points between the lines that a note describes, so a value can occasionally be off by several times what they show, above all where many bands cross near an edge, as in a supercell."}, "notes": ["Each mass is that of one parabolic band with as many electrons and the same conductivity or Seebeck coefficient.", "The values without an axis are for grains of all orientations side by side. In so low a symmetry the axes are the conductivity's principal ones, which are found anew at each doping and temperature.", "While one sign of carrier conducts, the coefficient depends on how the relaxation time changes with energy, and not on its length. The second set of values has scattering in proportion to the density of states, which in doped crystals missed measurements by more, nearly always falling short, and sometimes had the wrong sign.", "The highest power factor is sought among the dopings of 10¹⁷ to 10²¹ per cm³ that give the coefficient the carriers' own sign, and leave the Fermi level within 0.5 eV of the gap.", "Doping only moves the Fermi level in the static crystal's bands, which is crude at 10²¹ per cm³. Phonon drag and polarons are left out, and whether the crystal can be so doped or so heated isn't calculated.", "The remaining notes are on the crystal's structure and ground state.", "The gap in r²SCAN+rVV10 is typically 20 to 30% too narrow, by our tests."], "caution": "The crystal's structure or ground state is in some doubt; see the notes after the results.", "structure": {"cell": {"a": 10.192, "b": 5.347, "c": 8.355, "beta": 100.76}, "sites": [["Li", "4e", 0.014, 0.1144, 0.147], ["H", "4e", 0.2732, 0.1774, 0.208], ["H", "4e", 0.2979, 0.6449, 0.4416], ["H", "4e", 0.497, 0.0545, 0.1673], ["C", "4e", 0.1401, 0.611, 0.1127], ["C", "4e", 0.2713, 0.5258, 0.0759], ["C", "4e", 0.3281, 0.2032, 0.6391], ["C", "4e", 0.3415, 0.6792, 0.9892], ["C", "4e", 0.4533, 0.2288, 0.1177], ["C", "4e", 0.4711, 0.6146, 0.9668], ["O", "4e", 0.0776, 0.0351, 0.6913], ["O", "4e", 0.1005, 0.6716, 0.5683]], "relaxed_in": "r²SCAN+rVV10", "starting_structure": "a measured one from the Crystallography Open Database"}, "values": {"net_doping_per_cm3": [1e+18, 1e+19, 1e+20, 1e+21], "seebeck_coefficient_microvolt_per_K": {"300 K": [-699, -500, -303, -113], "600 K": [-752, -553, -355, -155], "900 K": [-772, -574, -375, -172]}, "seebeck_coefficient_with_scattering_by_density_of_states_microvolt_per_K": {"300 K": [-669, -471, -276, -101], "600 K": [-753, -555, -358, -170], "900 K": [-790, -591, -393, -197]}, "seebeck_coefficient_by_axis_microvolt_per_K": {"best conducting": {"300 K": [-709, -511, -313, -123], "600 K": [-759, -561, -362, -161], "900 K": [-777, -579, -380, -176]}, "second": {"300 K": [-675, -477, -278, -80], "600 K": [-723, -525, -327, -135], "900 K": [-757, -558, -361, -170]}, "third": {"300 K": [-725, -526, -330, -145], "600 K": [-779, -581, -381, -166], "900 K": [-777, -579, -378, -157]}}, "conductivity_over_relaxation_time_1e18_per_ohm_m_s": {"300 K": [0.0094, 0.094, 0.93, 8.0], "600 K": [0.0073, 0.073, 0.72, 6.5], "900 K": [0.0061, 0.06, 0.6, 5.5]}, "conductivity_over_relaxation_time_by_axis_1e18_per_ohm_m_s": {"best conducting": {"300 K": [0.015, 0.15, 1.5, 14], "600 K": [0.013, 0.12, 1.2, 12], "900 K": [0.011, 0.11, 1.1, 9.9]}, "second": {"300 K": [0.01, 0.1, 0.99, 7.3], "600 K": [0.0063, 0.063, 0.61, 5.0], "900 K": [0.0047, 0.047, 0.46, 4.1]}, "third": {"300 K": [0.0031, 0.031, 0.31, 3.1], "600 K": [0.0031, 0.031, 0.31, 2.9], "900 K": [0.0028, 0.028, 0.28, 2.5]}}, "fermi_level_above_the_conduction_band_bottom_eV": {"300 K": [-0.15, -0.09, -0.03, 0.05], "600 K": [-0.35, -0.24, -0.12, 0.02], "900 K": [-0.57, -0.39, -0.21, -0.01]}, "conductivity_mass_in_electron_masses": {"300 K": [3.0, 3.0, 3.0, 3.5], "600 K": [3.9, 3.9, 3.9, 4.3], "900 K": [4.7, 4.7, 4.7, 5.1]}, "seebeck_mass_in_electron_masses": {"300 K": [4.9, 4.9, 4.8, 4.2], "600 K": [3.7, 3.7, 3.6, 3.2], "900 K": [2.9, 2.9, 2.8, 2.5]}, "highest_power_factor_over_relaxation_time_1e10_W_per_m_K2_s": {"300 K": 12, "600 K": 16, "900 K": 17}, "doping_at_that_power_factor_per_cm3": {"300 K": 4e+20, "600 K": 7e+20, "900 K": 8e+20}, "seebeck_coefficient_at_that_power_factor_microvolt_per_K": {"300 K": -177, "600 K": -189, "900 K": -193}, "gap_of_these_bands_eV": 2.65}, "ground_state": {"method": "r²SCAN+rVV10", "program": "dft", "energy_above_hull_meV_per_atom": 140, "magnetic_order": "none"}, "notes_on_the_results": {"notes": ["The bands have a gap of 2.65 eV, against a gap of 2.65 eV without spin–orbit coupling.", "Within 0.3 eV of their bottom, the conduction bands have minima at a point near k = (0.5, 0.42, 0) (2 valleys) and at the zone-boundary point k = (0.5, 0.5, −0.5) (one valley, 0.03 eV higher). Here k is in the reciprocal axes of the conventional cell. Valleys with a barrier of under 15 meV between them count as one. Where two bands cross, the interpolation can make the crossing look like a valley.", "The sums count the calculated bands' states within 1.2 eV of the band edges, with BoltzTraP2's limit on the Fermi function's argument (fd._FD_XMAX) set to 60. For the second set, our script finds the mean squared velocity at each energy in bins of 0.005 meV, on up to eight randomly shifted k-meshes.", "BoltzTraP2 interpolated the bands from 399 k-points that symmetry leaves distinct, and misses further points near the edges by about 2 meV. The crystal's lattice planes lie up to 10.0 Å apart, so each k-point near a band edge was put on a line of 12 across the zone, at right angles to those planes. As a check, the sums were repeated with lines of half as many, and with a Fourier series that is smoother from one line to the next, each time with other random shifts. That changes the given tables of Seebeck coefficients and conductivities by 1% or less, with a coefficient's size taken as at least 86 μV/K and at most 500.", "The remaining notes are on the crystal's structure and ground state.", "Its volume ends 5% smaller than in the measured structure from which it began."]}, "run_times": {"this_property": ["r²SCAN single point, 2 runs (48 atoms): 7 s (24 k-points) and 11 s (96 k-points) on 16 vCPUs (AMD EPYC).", "r²SCAN single point with band energies, 3 runs (48 atoms, 24 k-points): from 14 s (bands at 48 k-points) to 15 s (bands at 74 k-points) on 16 vCPUs (AMD EPYC), summing to 43 s.", "r²SCAN+SOC single point with band energies, 3 runs (48 atoms, 24 k-points): from 29 s (bands at 33 k-points) to 61 s (bands at 118 k-points) on 16 vCPUs (Intel Xeon), summing to 2.2 min.", "r²SCAN+SOC single point with band energies, 2 runs (48 atoms, 24 k-points, bands at 134 k-points): 2.7 to 3.5 min each on 16 vCPUs (Intel Xeon).", "BoltzTraP2, band interpolation and Boltzmann transport, 3 runs (48 atoms, 12 bands): from 8 s to 10 s (both of those: 399 irreducible k-points) on 4 vCPUs (AMD EPYC), summing to 27 s.", "BoltzTraP2, band interpolation and search for valleys (48 atoms, 12 bands, 137 irreducible k-points): 2 s on 4 vCPUs (Intel Xeon).", "Together these used 2.5 vCPU-hours."]}}